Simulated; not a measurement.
{"formula": "SrNbO3", "space_group": "R-3c", "property": "Bader charges", "method": {"name": "r²SCAN, with Bader's analysis of the density", "program": "our DFT code", "known_error": "In our tests on over 100 crystals, our DFT code's and VASP's mean charges of an element differed by 0.01 e in the median, and by about 0.3 e at most, in perchlorates, where our DFT code's match a calculation with all the electrons."}, "notes": ["A Bader charge is not an oxidation state: in a salt it's usually smaller, and in an alloy it also counts how the atoms share the space.", "Our own script averages the atoms' charges, and gives any maximum of the density on a bond between two like atoms of a non-metal or metalloid to those atoms.", "Electrons between the atoms, as in an electride, count as an atom's unless the density has a maximum there."], "values": {"mean_charges_e": {"Sr": 1.63, "Nb": 2.48, "O": -1.37}, "mean_basin_volumes_Å3": {"Sr": 16.4, "Nb": 9.8, "O": 13.1}}, "structure": {"cell": {"a": 5.71, "c": 13.917}, "sites": [["Sr", "6a", 0, 0, 0.25], ["Nb", "6b", 0, 0, 0], ["O", "18e", 0.4659, 0, 0.25]], "relaxed_in": "r²SCAN", "starting_structure": "a calculated one from the Open Quantum Materials Database"}, "ground_state": {"method": "r²SCAN", "program": "our DFT code", "energy_above_hull_meV_per_atom": 2, "magnetic_order": "none"}, "run_times": {"this_property": ["Our DFT code, r²SCAN single point with Bader charges (10 atoms, 9×9×9 k-mesh): 16 s on 4 vCPUs (AMD EPYC)."]}}